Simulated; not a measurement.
{"reaction": "Ru(iPr-amd)2(CO)2 → Ru(iPr-amd)2(CO) + CO", "what": "Loss of CO from dicarbonylbis(N,N'-diisopropylacetamidinato)ruthenium as a neutral molecule, in the gas", "ligands": {"iPr-amd": "N,N'-diisopropylacetamidinato", "CO": "carbonyl"}, "about": "Each species is calculated as one uncharged molecule in vacuum, in its lowest form found, whatever its form in a real solid, liquid or vapour. Molecules are chosen to fill series, and some have never been made.", "series": ["Loss of CO from Ru(CO)2Z2 as a neutral molecule, in the gas"], "method": {"program": "The DFT code, in Gaussian basis sets, with all electrons and scalar relativity (X2C).", "structures": "Shapes, conformers and spins were searched with the learned potential OrbMol-v2. The lowest few of each spin were then relaxed in PBE0-D3(BJ), which also gave the harmonic vibrations. That used x2c-TZVPPall on C and H, and the energies' basis on other atoms.", "energies": "Single points on those structures, each with a search for lower electronic states, in x2c-TZVPPall (quadruple zeta from K on) with added diffuse functions, and with no counterpoise correction. Open shells are unrestricted, and so is a singlet where that lowers it. Each species has the spin that is lowest in ωB97M-V, which is the main method. ωB97M(2) is a double hybrid. Its second-order term can fail badly for a partly filled d shell, above all in the first row.", "thermal_terms": "An ideal gas at 1 bar, of rigid rotors with PBE0-D3(BJ)'s unscaled harmonic vibrations. The entropy of modes under about 100 cm⁻¹ is damped by Grimme's formula. Only one conformer counts, so entropies and free energies of floppy molecules are rough. All the methods share these terms, and the spin–orbit shift.", "charges_and_bond_orders": "Intrinsic charges and spin populations come from the DFT code's own form of intrinsic atomic orbitals, and bond orders are Wiberg–Mayer indices in similar orbitals.", "spin_orbit_coupling": "Its shift is that of self-consistent two-component PBE0, in a triple-zeta basis with spin–orbit core potentials on heavy atoms. A light degenerate radical has its first-order lowering instead, and a free F, Cl or Br atom has its hydride's shift plus that lowering (an atom's from the DFT code's built-in PBE atom)."}, "check_against_measurements": "On 25 measured binding enthalpies of neutral ligands (mostly CO on transition metals, and amines and ethers on group 13), ωB97M-V is off by a mean of 13 kJ/mol (12%), and misses the marks that were set beforehand. Its changes between like molecules are 52% off, and 23 of the 27 clear ones have the right sign. The other methods' mean errors are PBE0-D3(BJ) 14% (a miss), r²SCAN-D4 17% (a miss), ωB97M(2) 27% (a miss), CCSD(T) 9.9% on 18. CCSD(T)'s leaves out 2 cases with a free Cu atom or opposed spins, withheld by a rule made after this check showed that such values can be far off.", "check_of_the_search": "Of 139 random reactions that were searched again, with 2.5 times the effort and other random starts, 0 of 263 species and 2 of 32 saddles came out over 4 kJ/mol lower. The largest fall in a barrier was 41 kJ/mol (13%). The reaction enthalpies moved by a mean of 0.1 kJ/mol (0.04%). That leaves out 1 whose repeat hadn't ended.", "products_less_reactants": {"enthalpy_at_298_K_kJ_per_mol": {"ωB97M-V": 179.3, "PBE0-D3(BJ)": 208.9, "r²SCAN-D4": 220.3, "ωB97M(2)": 200.0}, "agreement": "The 4 values agree on its sign. They span 41 kJ/mol, or 23% of ωB97M-V's.", "its_parts_kJ_per_mol": {"ωB97M-V electronic energy": 188.5, "spin–orbit shift": -0.5, "PBE0-D3(BJ) zero-point energy": -12.8, "heating to 298 K": 4.2}, "PBE0-D3(BJ)_entropy_at_298_K_J_per_mol_K": 179, "ωB97M-V_Gibbs_energy_at_1_bar_kJ_per_mol": {"298 K": 126, "500 K": 90, "700 K": 54}, "D3(BJ)_dispersion's_part_of_PBE0's_value_kJ_per_mol": 19.7}, "the_broken_bond_in_PBE0-D3(BJ)": {"ligand": "CO", "distances_Å": {"Ru–C": 1.853}, "bond_order": 1.09, "relaxed_force_constant_N_per_m": 330, "ligand's_intrinsic_charge_e": -0.09, "ligand's_Bader_charge_e": -0.19, "electronic_energy_to_part_the_unrelaxed_fragments_kJ_per_mol": 251, "their_relaxation_afterwards_kJ_per_mol": {"the rest": -31, "the ligand": -3}}, "ceilings_on_the_rate": {"method": "A rough ceiling, as no path was searched: the equilibrium constant, times the rate at which the two products would rejoin if every collision of hard spheres 5 Å across did so, and at most kT/h. A barrier to rejoining, a change of spin or the need to line up makes the real rate lower, perhaps by powers of ten. It's the forward rate alone, in the high-pressure limit, so a small molecule at a reactor's pressure can be far slower, and a surface far faster. The rates aren't checked against measurements, and an error of 10 kJ/mol changes one 8-fold at 300 °C. The methods share their entropies, whose error can be tenfold too, and isn't in the spread.", "200 °C": {"log10_of_the_rate_per_s": {"ωB97M-V": -0.6, "PBE0-D3(BJ)": -3.8, "r²SCAN-D4": -5.1, "ωB97M(2)": -2.8}, "spread_across_methods_in_powers_of_ten": 4.5, "in_ωB97M-V": {"set_by": "the products' parting", "ΔH_kJ_per_mol": 179, "log10_of_the_prefactor_of_exp(−ΔH/RT)_per_s": 19.2}}, "300 °C": {"log10_of_the_rate_per_s": {"ωB97M-V": 2.9, "PBE0-D3(BJ)": 0.2, "r²SCAN-D4": -0.9, "ωB97M(2)": 1.0}, "spread_across_methods_in_powers_of_ten": 3.7, "in_ωB97M-V": {"set_by": "the products' parting", "ΔH_kJ_per_mol": 178, "log10_of_the_prefactor_of_exp(−ΔH/RT)_per_s": 19.1}}, "400 °C": {"log10_of_the_rate_per_s": {"ωB97M-V": 5.2, "PBE0-D3(BJ)": 3.0, "r²SCAN-D4": 2.1, "ωB97M(2)": 3.6}, "spread_across_methods_in_powers_of_ten": 3.2, "in_ωB97M-V": {"set_by": "the products' parting", "ΔH_kJ_per_mol": 177, "log10_of_the_prefactor_of_exp(−ΔH/RT)_per_s": 19.0}}}, "species": [{"species": "Ru(iPr-amd)2(CO)2", "name": "dicarbonylbis(N,N'-diisopropylacetamidinato)ruthenium", "formula": "C18H34N4O2Ru", "spin": "singlet", "spins_tried": ["singlet", "triplet", "quintet"], "starts_relaxed": {"by the learned potential": 62, "by DFT, until clearly higher": 5}, "in_PBE0-D3(BJ)": {"bonds_to_the_centre": [{"ligand": "iPr-amd", "count": 2, "binds": "by 2 of its 2 possible donor atoms", "distances_Å": {"Ru–N": [2.091, 2.142]}, "sum_of_those_bonds'_orders": 0.82, "ligand's_intrinsic_charge_e": -0.32}, {"ligand": "CO", "count": 2, "distances_Å": {"Ru–C": 1.853}, "bond_order": 1.09, "relaxed_force_constant_N_per_m": 330, "ligand's_intrinsic_charge_e": -0.09}], "angles_degrees": {"C–Ru–C": [90], "C–Ru–N": [93, 104, 165], "N–Ru–N": [62, 88, 100, 156]}, "centre's_charge_e": {"intrinsic": 0.81, "Bader": 1.22}, "dipole_moment_D": 3.11, "highest_filled_level_eV": -5.5, "orbital_gap_eV": 5.19, "zero_point_energy_kJ_per_mol": 1333.4, "entropy_at_298_K_J_per_mol_K": 803, "strongest_harmonic_infrared_bands_[cm⁻¹,km/mol]": [[1567, 206], [1607, 686], [2046, 759], [2113, 615], [3130, 301]], "atoms_Å": "Ru 0.000 0.000 0.000; C -2.827 -1.920 -1.624; C -2.744 -1.820 -0.106; C -3.722 -0.783 0.422; N -1.403 -1.517 0.321; C -0.520 -2.402 0.756; C -0.874 -3.810 1.119; N 0.676 -1.858 0.822; C 1.902 -2.516 1.184; C 2.702 -1.655 2.150; C 2.717 -2.844 -0.061; H -2.570 -0.962 -2.080; H -3.837 -2.187 -1.944; H -2.133 -2.671 -2.007; H -3.028 -2.793 0.313; H -4.740 -1.012 0.102; H -3.702 -0.746 1.512; H -3.465 0.208 0.043; H -0.045 -4.322 1.600; H -1.726 -3.823 1.800; H -1.152 -4.376 0.228; H 1.672 -3.460 1.694; H 3.633 -2.152 2.430; H 2.941 -0.700 1.681; H 2.128 -1.451 3.054; H 2.952 -1.927 -0.605; H 3.656 -3.336 0.201; H 2.157 -3.498 -0.731; C 2.019 2.958 -1.223; C 2.640 1.953 -0.260; C 3.558 0.993 -0.999; N 1.626 1.231 0.462; C 1.216 1.510 1.690; C 1.933 2.452 2.605; N 0.116 0.842 1.966; C -0.665 0.929 3.170; C -1.899 1.792 2.942; C -1.052 -0.461 3.653; H 2.790 3.531 -1.742; H 1.418 2.440 -1.973; H 1.366 3.656 -0.694; H 3.249 2.510 0.462; H 4.044 0.306 -0.306; H 2.988 0.403 -1.720; H 4.330 1.538 -1.546; H 1.853 3.477 2.237; H 1.527 2.421 3.612; H 2.993 2.199 2.654; H -0.066 1.399 3.959; H -2.506 1.859 3.848; H -2.514 1.363 2.149; H -1.616 2.802 2.639; H -1.642 -0.966 2.887; H -0.166 -1.065 3.847; H -1.643 -0.400 4.569; C -1.019 1.411 -0.635; O -1.684 2.254 -1.035; C 0.346 -0.544 -1.737; O 0.592 -0.847 -2.813"}}, {"species": "Ru(iPr-amd)2(CO)", "name": "carbonylbis(N,N'-diisopropylacetamidinato)ruthenium", "formula": "C17H34N4ORu", "spin": "singlet", "spins_tried": ["singlet", "triplet", "quintet"], "starts_relaxed": {"by the learned potential": 98, "by DFT, until clearly higher": 7}, "in_PBE0-D3(BJ)": {"bonds_to_the_centre": [{"ligand": "iPr-amd", "count": 1, "binds": "by 2 of its 2 possible donor atoms", "distances_Å": {"Ru–N": [2.049, 2.168]}, "sum_of_those_bonds'_orders": 0.81, "ligand's_intrinsic_charge_e": -0.39}, {"ligand": "iPr-amd", "count": 1, "binds": "by 2 of its 2 possible donor atoms", "distances_Å": {"Ru–N": [2.005, 2.115]}, "sum_of_those_bonds'_orders": 1.14, "ligand's_intrinsic_charge_e": -0.17}, {"ligand": "CO", "count": 1, "distances_Å": {"Ru–C": 1.816}, "bond_order": 1.3, "relaxed_force_constant_N_per_m": 376, "ligand's_intrinsic_charge_e": -0.17}], "angles_degrees": {"C–Ru–N": [93, 94, 103, 165], "N–Ru–N": [62, 94, 102, 116, 164]}, "centre's_charge_e": {"intrinsic": 0.73, "Bader": 1.11}, "dipole_moment_D": 2.9, "highest_filled_level_eV": -5.09, "orbital_gap_eV": 3.74, "zero_point_energy_kJ_per_mol": 1307.2, "entropy_at_298_K_J_per_mol_K": 784, "strongest_harmonic_infrared_bands_[cm⁻¹,km/mol]": [[1533, 173], [1582, 192], [1604, 516], [2020, 778], [3130, 259]], "atoms_Å": "Ru 0.000 0.000 0.000; C -1.231 -0.923 -3.503; C -1.941 0.219 -2.795; C -1.519 1.565 -3.372; N -1.663 0.142 -1.384; C -2.423 0.657 -0.440; C -3.784 1.249 -0.632; N -1.819 0.577 0.746; C -2.376 1.028 1.996; C -1.727 2.333 2.440; C -2.214 -0.045 3.061; H -0.155 -0.844 -3.342; H -1.559 -1.884 -3.106; H -1.430 -0.900 -4.576; H -3.019 0.094 -2.966; H -1.702 1.611 -4.448; H -2.064 2.384 -2.897; H -0.453 1.725 -3.197; H -3.808 2.279 -0.272; H -4.525 0.686 -0.060; H -4.079 1.242 -1.677; H -3.449 1.210 1.862; H -1.866 3.113 1.689; H -2.147 2.683 3.385; H -0.653 2.184 2.579; H -2.639 0.282 4.011; H -2.706 -0.971 2.760; H -1.155 -0.259 3.218; C 2.464 1.149 -2.680; C 2.782 -0.075 -1.837; C 3.786 0.266 -0.741; N 1.571 -0.610 -1.277; C 1.313 -1.884 -1.078; C 2.081 -3.046 -1.617; N 0.250 -1.967 -0.301; C -0.349 -3.122 0.304; C -1.862 -3.064 0.163; C 0.064 -3.258 1.765; H 1.969 1.903 -2.064; H 1.798 0.892 -3.504; H 3.374 1.588 -3.093; H 3.238 -0.829 -2.492; H 3.367 1.018 -0.070; H 4.712 0.660 -1.166; H 4.026 -0.615 -0.143; H 2.525 -2.800 -2.581; H 2.887 -3.324 -0.935; H 1.436 -3.913 -1.748; H 0.015 -4.004 -0.237; H -2.239 -2.159 0.641; H -2.329 -3.932 0.633; H -2.153 -3.032 -0.888; H -0.285 -2.394 2.333; H -0.369 -4.157 2.206; H 1.149 -3.310 1.862; C 1.066 0.033 1.470; O 1.716 0.053 2.425"}}, {"species": "CO", "name": "carbon monoxide", "formula": "CO", "smiles": "[C-]#[O+]", "spin": "singlet"}], "run_times": ["search over shapes, conformers and spins, with the learned potential OrbMol-v2, 3 runs (2 to 59 atoms): 11 to 2,636 s each on 4 vCPUs (AMD EPYC, Intel Xeon).", "PBE0-D3(BJ) relaxations and vibrations, in the DFT code, 2 runs (57 to 59 atoms): 2,837 to 3,381 s each on 32 vCPUs (AMD EPYC).", "single points in four functionals, with PBE0's charges and bond orders, in the DFT code, 2 runs (57 to 59 atoms): 749 to 1,276 s each on 32 vCPUs (AMD EPYC).", "PBE0-D3(BJ) relaxations and vibrations, in the DFT code (2 atoms): 6 s on 4 vCPUs (AMD EPYC).", "single points in four functionals, with PBE0's charges and bond orders, in the DFT code (2 atoms): 9 s on 4 vCPUs (AMD EPYC).", "PBE0 single points without and with spin–orbit coupling, in the DFT code (59 atoms): 60 s on 32 vCPUs (AMD EPYC).", "PBE0 single points without and with spin–orbit coupling, in the DFT code (57 atoms): 195 s on 16 vCPUs (AMD EPYC).", "PBE0 single points without and with spin–orbit coupling, in the DFT code (2 atoms): 3 s on 4 vCPUs (AMD EPYC).", "PBE0-D3(BJ) single points of the two unrelaxed fragments, in the DFT code (57 atoms): 198 s on 16 vCPUs (AMD EPYC)."]}